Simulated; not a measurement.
{"formula": "LaRh2GeBi", "space_group": "P4/nmm", "property": "electric field gradients and quadrupole couplings", "method": {"name": "r²SCAN", "program": "dft", "known_error": "In our tests on 74 crystals, 83 quadrupole couplings of various elements lay typically 10% from the measured ones, and within 25% four times in five, though small ones can be far off."}, "notes": ["The gradients are for atoms at rest. Vzz is the tensor's principal value of largest size. A coupling is the size of eQVzz/h, for the isotope's tabulated quadrupole moment Q (Stone, IAEA, INDC(NDS)-0833, 2021, and for Bi arXiv:2503.19488). A site's number counts its element's sites in the structure's order. The gradients are calculated with harder PAW data than usual, which can change the gradients at elements other than Bi by about a tenth.", "Spin–orbit coupling is left out, which can move the gradients at and beside Bi. In our tests it moved some heavy elements' by next to nothing, and Bi's in Bi₂Se₃ by over half."], "caution": "Some of these results are doubtful; see the notes after them.", "structure": {"origin_choice": 2, "cell": {"a": 4.436, "c": 10.686}, "sites": [["La", "2c", 0.25, 0.25, 0.2772], ["Rh", "2a", 0.75, 0.25, 0], ["Rh", "2c", 0.25, 0.25, 0.606], ["Ge", "2b", 0.75, 0.25, 0.5], ["Bi", "2c", 0.25, 0.25, 0.857]], "relaxed_in": "r²SCAN", "starting_structure": "a guess, made by putting other elements into a structure that a learned potential had relaxed, and scaling its cell"}, "values": {"sites": {"La": {"Vzz_1e21_V_per_m2": -0.01}, "Rh1": {"Vzz_1e21_V_per_m2": -1.66, "asymmetry": 0.0}, "Rh2": {"Vzz_1e21_V_per_m2": 0.43, "asymmetry": 0.0}, "Ge": {"Vzz_1e21_V_per_m2": -6.45, "asymmetry": 0.0, "isotope": "73Ge", "quadrupole_coupling_size_MHz": 30.6, "highest_NQR_line_MHz": 5.1}, "Bi": {"Vzz_1e21_V_per_m2": -5.75, "asymmetry": 0.0, "Vzz_axis": "along c (towards a neighbouring Rh)", "isotope": "209Bi", "quadrupole_coupling_size_MHz": 58.7, "highest_NQR_line_MHz": 9.78}}}, "ground_state": {"method": "r²SCAN", "program": "dft", "energy_above_hull_meV_per_atom": 92, "magnetic_order": "none"}, "notes_on_the_results": {"notes": ["By Löwdin's projections, Bi's p orbital along the axis of Vzz holds 1.11 electrons, and the two across it 1.13 each on average. These counts move charge from anions to cations, so they compare only between sites with like neighbours, and to about 0.03 electron. In our tests an imbalance of under 0.2 electron followed the gradient poorly.", "At La, Rh1, Rh2 and Ge, a coarser mesh of k-points may change the gradient by up to a quarter, or by 0.04 × 10²¹ V/m² where it is small.", "At La the asymmetry comes out as 0.00, and 139La's coupling and highest NQR line as 0.054 and 0.012 MHz. Only Vzz is given as a value, and it shows only that the gradient is near zero, since in a metal so small a one may be mostly the k-mesh's noise."]}, "run_times": {"this_property": ["r²SCAN single point with electric field gradients (10 atoms, 1,960 k-points, 800 eV cutoff): 57 s on 16 vCPUs (AMD EPYC).", "r²SCAN single point with electric field gradients (10 atoms, 864 k-points, 800 eV cutoff): 2.1 min on 4 vCPUs (AMD EPYC).", "r²SCAN single point (10 atoms, 432 k-points): 33 s on 4 vCPUs (AMD EPYC).", "Together these used 26 vCPU-minutes."]}}